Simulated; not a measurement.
{"title": "Diffusion of Ni through W₂C, by W vacancies", "series": ["Guests in W₂C, on the W site", "Ni in conducting carbides, on a metal's site"], "method": "Plane-wave PAW DFT in our DFT code, in a neutral periodic cell of the ideal crystal, of fixed size, at 0 K, with no zero-point energy or spin–orbit coupling. The learned potential PET-OMat-S 1.0 proposed starting structures, and gives none of the values. r²SCAN relaxed them with quicker settings: a 2×2×2 k-mesh, a smearing of 0.2 eV, coarser grids, larger cores for a host's late metals, and plane waves that fade out around 390 eV. r²SCAN's energies are single points at those structures, on a 6×6×6 mesh (interpolated from a coarser one) with that cutoff at 510 eV and a search for lower electronic and magnetic states, and are extrapolated from a smearing of 0.1 eV to none. PBEsol, RPBE and optB86b-vdW gave single points on the coarse mesh, with spin only where r²SCAN has moments and with those structures stretched to each one's own lattice, and take r²SCAN's correction for the mesh. HSE06 did likewise at r²SCAN's lattice, for r²SCAN's lowest form and highest saddle alone, though a hybrid on so coarse a mesh is unreliable in a conductor.", "search": "The potential found 26 forms and tried 107 paths between them. r²SCAN then made 21 relaxations, screened the saddles that could matter by single points, and made 9 climbing-image elastic bands, from bent starts. No saddle's vibrations were calculated. The search allows one vacancy, within 5.3 Å of the guest, and at most one host atom on a wrong site, so it leaves out clusters of vacancies. This is diffusion through the perfect lattice, while in a real film grain boundaries are often much faster.", "definitions": "The migration barrier is the highest saddle of the lowest path found on which the guest can travel without end, over the defect's lowest form. The pair has to travel as a whole, so the vacancy must also get round the guest, or leave it and come back. A binding energy is positive where the two attract. The activation energies are the highest saddle over the lone guest on its site, with and without the cost of making the vacancy, and hold at low temperature while few guests are paired. But where a vacancy costs less than the binding energy, most guests on these sites are paired in equilibrium, so the one with equilibrium vacancies counts from the pair, and equals the migration barrier. Clusters aren't allowed for. A guest that prefers another sort of site has to pay that difference too. A removed host atom goes to a reservoir at either of two limits. Each is where the host meets that pure element (body-centred cubic W; diamond) or, if that comes first, where the other element's vacancies cost nothing. Each method has its own limits, which are named as in r²SCAN. These are outer bounds, which ignore antisites, the host's other compounds and any that the guest would form. A relaxation volume is by how much the defect would swell the crystal at a fixed shape (which the bulk modulus also assumes), and directions are on the conventional cell's three axes.", "known_errors": "Against measurements, the main method's activation energies with equilibrium vacancies, taken at a pure element's chemical potential or midway between the two and not at these records' narrower limits, were 51% off on average (2.25 eV, and at worst 101% too high, for Mo in MoSi₂) for 10 cases in TiC, ZrC, NbC, NiAl, MoSi₂, TiSi₂, CoSi₂ and TiN, and 9 were too high. That misses our mark for the values. The other functionals erred alike. The cell's size and the search's limits explain a part. The rest, which wasn't tested, is probably that real samples are off stoichiometry, and diffuse by clusters of defects or along boundaries. So diffusion in a real film may be many decades faster. The barrier wasn't checked apart from the other terms. In tests, a final mesh 1.6 times as dense moved 9 barriers by 0.01 eV on average (0.4% of their size, and 0.03 eV at most), and 21 vacancies' formation energies by 0.03 eV on average (1.4% of their size, and 0.13 eV at most). Cells of twice the size moved 14 barriers by 0.09 eV on average (3.0% of their size, and 0.39 eV at most), and 12 vacancies' formation energies by 0.07 eV on average (2.3% of their size, and 0.29 eV at most). VASP in our DFT code's place moved 7 barriers by 0.01 eV on average (0.3% of their size, and 0.02 eV at most), and 4 vacancies' formation energies by 0.01 eV on average (0.3% of their size, and 0.02 eV at most). The search can miss a lower path or form. Of 53 routes that a test searched again, twice as hard and with other potentials, 4 ended with a saddle or a resting form over 0.1 eV lower, and 2 with one that much higher, by up to 23% of the barrier. Binding energies are less sure in proportion. The denser mesh moved 7 of them by 0.03 eV on average (9% of their size, and 0.06 eV at most), and the larger cells moved 10 by 0.04 eV (10%, and 0.14 eV at most).", "host": {"name": "W₂C", "structure": "ε-Fe₂N type, a hexagonal metal with half its octahedral holes filled", "space_group": "P-31m (162)", "r²SCAN lattice constants, Å": [5.226, 5.226, 4.745], "r²SCAN bulk modulus, GPa": 352, "supercell": "108 sites, at least 11.48 Å from their images", "formation energy, eV per atom": {"r²SCAN": -0.03, "PBEsol": -0.08, "RPBE": -0.05, "optB86b-vdW": -0.07}, "r²SCAN mean Bader charges, e": {"W": 0.89, "C": -1.78}, "r²SCAN chemical potentials, in eV from the pure elements'": {"W-rich": {"W": 0.0, "C": -0.08}, "C-rich": {"W": -0.04, "C": 0.0}}}, "values": {"migration barrier, eV": {"r²SCAN": 2.8, "PBEsol": 2.8, "RPBE": 2.76, "optB86b-vdW": 2.68, "HSE06": 2.93}, "vacancy's formation energy, eV": {"against pure W": {"r²SCAN": 1.42, "PBEsol": 1.89, "RPBE": 1.4, "optB86b-vdW": 1.72}, "W-rich": {"r²SCAN": 1.42, "PBEsol": 1.87, "RPBE": 1.37, "optB86b-vdW": 1.7}, "C-rich": {"r²SCAN": 1.38, "PBEsol": 1.76, "RPBE": 1.32, "optB86b-vdW": 1.63}}, "activation energy with equilibrium vacancies, eV": {"W-rich": {"r²SCAN": 3.95, "PBEsol": 4.41, "RPBE": 3.89, "optB86b-vdW": 4.18}, "C-rich": {"r²SCAN": 3.91, "PBEsol": 4.31, "RPBE": 3.84, "optB86b-vdW": 4.1}}, "binding energy of the lowest pair, eV": {"r²SCAN": 0.27, "PBEsol": 0.26, "RPBE": 0.24, "optB86b-vdW": 0.21}, "activation energy at a fixed concentration of vacancies, eV": {"r²SCAN": 2.53, "PBEsol": 2.55, "RPBE": 2.53, "optB86b-vdW": 2.47}, "r²SCAN binding energy of a pair 4.75 Å apart, partly with the quicker settings, eV": 0.01, "the path's highest hop that moves the guest": {"in which": "the guest moves 3.54 Å", "its top over the lowest pair, eV": {"r²SCAN": 1.38, "PBEsol": 1.39, "RPBE": 1.27, "optB86b-vdW": 1.24}}, "directions": "That barrier is for travel within the (0 0 1) plane or any equivalent. A vacancy that goes further than 5.3 Å from the guest wasn't tried, and might open more directions at that barrier.", "migration barrier in all three dimensions (an upper bound), eV": {"r²SCAN": 2.85, "PBEsol": 2.82, "RPBE": 2.78, "optB86b-vdW": 2.7}, "agreement": "r²SCAN, PBEsol, RPBE and optB86b-vdW put the migration barrier from 2.68 to 2.80 eV, a spread of 4% of r²SCAN's value."}, "rates": {"about": "Each is log₁₀ of a rate in s⁻¹, as ν exp(−E/kT) with that functional's energy. ν is 2.4 THz, the frequency in a sine-shaped well of the limiting hop's r²SCAN height, length and mass. That leaves out the entropy and the number of equivalent hops, which can add two or more decades, and an error of 0.1 eV is 0.75 decades at 400 °C.", "one pair's passages over the highest saddle": {"100 °C": {"r²SCAN": -25.4, "PBEsol": -25.5, "RPBE": -24.9, "optB86b-vdW": -23.9}, "400 °C": {"r²SCAN": -8.6, "PBEsol": -8.6, "RPBE": -8.3, "optB86b-vdW": -7.7}, "800 °C": {"r²SCAN": -0.8, "PBEsol": -0.8, "RPBE": -0.6, "optB86b-vdW": -0.2}}}, "the lowest form, in r²SCAN": {"form": "The guest is on a site of W, 0.31 Å from its centre. Empty site: W (3.2 Å from the guest).", "guest's nearest atoms' distances, Å": {"C": [1.95, 2.04, 2.04]}, "guest's Bader charge, e": 0.28, "guest's Bader volume, Å³": 11.5, "guest's moment, μB": 0.0, "relaxation volume, Å³": -7.2, "atoms around the guest (x y z from it, Å)": "C -0.69 -1.20 1.38; C 1.81 0.19 -0.91; C -0.74 1.67 -0.91; W 1.04 -1.29 -2.21; W -1.64 0.26 -2.20; W 0.09 -2.80 0.24; W -2.48 -1.32 0.24; W 0.97 1.69 -2.12; W 2.71 -1.29 0.23; W -2.48 1.70 0.23; W 1.02 -1.30 2.56; W -1.63 0.23 2.56; W 2.72 1.71 0.24; W 0.12 3.21 0.24; C 1.85 -2.81 -0.96; C -3.36 0.20 -0.96"}, "the highest saddle, in r²SCAN": {"on a hop in which": "an atom of W moves 3.25 Å", "that atom's nearest atoms' distances, Å": {"C": [2.11, 2.15, 2.46], "Ni": [2.47], "W": [2.61, 2.69]}, "guest's nearest atoms' distances, Å": {"C": [1.92, 2.06, 2.1], "W": [2.47]}, "guest's Bader charge, e": 0.17, "guest's Bader volume, Å³": 10.2, "guest's moment, μB": 0.0, "relaxation volume, Å³": -6.8, "atoms around the guest (x y z from it, Å)": "C -0.53 1.59 -0.94; C -0.35 -1.47 1.41; C 2.02 -0.09 -0.58; W 1.58 -0.70 1.76; W -1.40 0.10 -2.19; W -2.23 -1.48 0.26; W -2.24 1.60 0.25; W 1.33 -1.43 -2.01; W 1.26 1.53 -2.05; W -1.27 -0.01 2.55; W 0.38 -3.07 0.32; W 0.33 3.10 0.26; C -3.09 0.05 -0.92; W 2.97 1.44 0.35; W 1.28 1.70 2.72"}, "path": {"about": "Energies here are r²SCAN's with the quicker settings, over form A, which is the lowest with the final ones. These hops can be repeated without end, and each round advances the guest by 2.61 Å along [1 0 0] on average.", "forms": {"A": {"energy, eV": 0.0, "form": "The guest is on a site of W, 0.31 Å from its centre. Empty site: W (3.2 Å from the guest)."}, "B": {"energy, eV": 0.56, "form": "The guest is on a site of W, 0.26 Å from its centre. Empty site: W (2.8 Å from the guest)."}, "C": {"energy, eV": 0.54, "form": "The guest lies off the sites, 0.7 Å from the nearest. Empty site: W (2.4 Å from the guest)."}, "D": {"energy, eV": 0.53, "form": "The guest lies off the sites, 0.86 Å from the nearest. Empty sites: W (0.9 Å from the guest), W (2.2 Å from the guest)."}}, "hops": [{"from": "A", "to": "B", "in which": "an atom of W moves 2.86 Å", "top, eV": 2.39}, {"from": "B", "to": "C", "in which": "the guest moves 2.16 Å", "top, eV": 1.12}, {"from": "C", "to": "D", "in which": "an atom of W moves 3.25 Å", "top, eV": 2.79}, {"from": "D", "to": "D", "in which": "the guest moves 1.37 Å", "top, eV": 0.65}, {"from": "D", "to": "C", "in which": "an atom of W moves 3.25 Å", "top, eV": 2.79}, {"from": "C", "to": "B", "in which": "the guest moves 2.16 Å", "top, eV": 1.12}, {"from": "B", "to": "A", "in which": "an atom of W moves 2.86 Å", "top, eV": 2.39}, {"from": "A", "to": "A", "in which": "the guest moves 3.54 Å", "top, eV": 1.41}]}, "run_times": ["r²SCAN relaxation of the perfect supercell, in our DFT code (108 atoms): 67 s on 16 vCPUs (AMD EPYC).", "r²SCAN single points at the full cutoff, on the fine mesh with a search for lower electronic states, and on the coarse mesh, in our DFT code, 8 runs (107 to 108 atoms): 440 to 672 s each on 32 vCPUs (AMD EPYC, Intel Xeon).", "single points in PBEsol, RPBE, optB86b-vdW, in our DFT code, 4 runs (107 to 108 atoms): 160 to 609 s each on 8 vCPUs (AMD EPYC, Intel Xeon).", "relaxations of a reference crystal or molecule in each functional, in our DFT code, 8 runs (1 to 9 atoms): 5 to 92 s each on 8 vCPUs (AMD EPYC).", "a search for forms and paths with the learned potential PET-OMat-S 1.0, which only proposes structures (107 atoms): 779 s on 8 vCPUs (AMD EPYC).", "a stretch of the search for the lowest path, which is many r²SCAN relaxations and elastic bands, in our DFT code, 2 runs (107 atoms): 1,880 to 3,375 s each on 16 vCPUs (AMD EPYC, Intel Xeon).", "single points in HSE06, in our DFT code (107 atoms): 60 s on one H100.", "a search for single sites' forms with the learned potential PET-OMat-S 1.0, which only proposes structures, 2 runs (107 to 108 atoms): 57 to 412 s each on 4 vCPUs (AMD EPYC).", "r²SCAN relaxations of one site, in our DFT code, 2 runs (107 to 108 atoms): 145 to 577 s each on 8 vCPUs (AMD EPYC)."]}